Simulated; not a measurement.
{"formula": "Ca2SnO4", "space_group": "Pbam", "property": "band gap's change with temperature", "method": {"name": "the non-adiabatic theory of Allen, Heine and Cardona, with r²SCAN's electrons and harmonic phonons from displaced atoms in a supercell, and a learned potential's thermal expansion", "program": "VASP 6.6.1, with our DFT code for the Born charges, the electronic permittivity and the expansion's effect on the gap; UPET 0.3.1 for the learned potentials; phonopy 4.13.0 to test the phonons; and our own scripts for the force constants, the longest polar waves, Fröhlich's estimate and the expansion", "known_error": "In our tests on tetrahedral group IV, III–V and II–VI semiconductors, 12 slopes near 300 K were typically 12% off measurement, mostly too gentle, and 15 zero-point shifts 40% off (most against the values in Miglio et al., arXiv:2011.12765), mostly too large in size, but other crystals may err far more: in LiH the method missed nearly all of the gap's measured fall from 0 to 300 K."}, "notes": ["Each shift, and each change of the cell, is from the static crystal, whose atoms are at rest. A band edge's shift is positive upward in energy. The edges' wave vectors are the ground state's, and a real or warm crystal may order its valleys otherwise. Excitons, spin–orbit coupling and the phonons' anharmonicity are left out.", "The thermal expansion is by the quasi-harmonic approximation to first order, in the learned potential PET-OMAD, on a structure that the potential relaxed and DFT didn't. Its strains are put on the cell that is given, and DFT gives their effect on the gap.", "Such potentials' expansions are typically 10 to 20% off measurement, and sometimes far more, and they often err on which axis expands more.", "The phonons were calculated in one supercell, of 56 atoms and with one wave vector for its electrons, and interpolated to a mesh of 14×8×24, with a correction for longer polar waves.", "A broadening of the levels by 20 meV leaves the polar phonons' part of the slope unsure by about 20%, and usually too steep.", "Fröhlich's binding, αħω, is what the field of the polar phonons alone would give a carrier at its band edge, and is only for comparison. Its mass is the square of the mean of √m over directions and over the edge's bands, a polar phonon's energy from the edge.", "A band edge's k is in the reciprocal vectors of the cell that is given.", "The gap at 300 K is the ground state's gap without spin–orbit coupling plus the shift, so it has that gap's error.", "The remaining notes are on the crystal's structure and ground state.", "The gap in r²SCAN is typically 20 to 30% too narrow, by our tests."], "values": {"slope_at_300_K_meV_per_K": -0.87, "zero_point_shift_meV": -506, "shift_at_300_K_meV": -642, "change_from_0_to_300_K_meV": -136, "band_gap_at_300_K_in_r²SCAN_eV": 2.88, "by_vibrations_at_a_fixed_lattice": {"slope_at_300_K_meV_per_K": -0.69, "zero_point_shift_meV": -456, "shift_at_300_K_meV": -560}, "by_thermal_expansion": {"slope_at_300_K_meV_per_K": -0.19, "zero_point_shift_meV": -50, "shift_at_300_K_meV": -81}, "valence_edge_at_a_fixed_lattice": {"at": "the zone-boundary point k = (0, 0, 0.5)", "slope_at_300_K_meV_per_K": 0.45, "zero_point_shift_meV": 303, "shift_at_300_K_meV": 374}, "conduction_edge_at_a_fixed_lattice": {"at": "Γ", "slope_at_300_K_meV_per_K": -0.23, "zero_point_shift_meV": -153, "shift_at_300_K_meV": -187}, "frohlich_coupling": {"hole": 5.0, "electron": 1.7}, "frohlich_binding_meV": {"hole": 338, "electron": 113}, "frohlich_mass_m_e": {"hole": 3.5, "electron": 0.39}, "mean_electronic_permittivity": 3.7, "mean_static_permittivity": 11.6, "mean_polar_phonon_meV": 67, "mean_phonon_meV": 41, "rms_displacement_along_one_axis_pm": {"O": {"0 K": 5.4, "300 K": 7.5}, "Ca": {"0 K": 4.5, "300 K": 7.4}, "Sn": {"0 K": 3.0, "300 K": 5.9}}, "volume_change_in_a_learned_potential_percent": {"0 K": 0.86, "300 K": 1.44}, "axes_change_at_300_K_in_a_learned_potential_percent": {"a": 0.52, "b": 0.44, "c": 0.48}}, "measured": ["Measured: band gap 5.05 eV."], "structure": {"cell": {"a": 5.745, "b": 9.714, "c": 3.266}, "sites": [["Ca", "4g", 0.0703, 0.3183, 0], ["Sn", "2b", 0, 0, 0.5], ["O", "4g", 0.2274, 0.0484, 0], ["O", "4h", 0.1356, 0.8072, 0.5]], "relaxed_in": "r²SCAN", "starting_structure": "a measured one from the Crystallography Open Database"}, "ground_state": {"method": "r²SCAN", "program": "our DFT code", "energy_above_hull_meV_per_atom": 0, "band_gap_eV": 3.52, "band_gap_with_spin_orbit_eV": 3.53, "magnetic_order": "none"}, "notes_on_the_results": {"notes": ["A second learned potential, PET-MAD, gives its own expansion, likewise of a structure that it relaxed, which moves the gap by −47 meV at 0 K and −75 meV at 300 K, with a slope of −0.169 meV/K.", "Halving that mesh moves the shifts at 0 and 300 K by 19 and 15 meV, and the slope by 0.02 meV/K.", "In VASP's runs for the vibrations, the gap between the wave vectors of the ground state's edges is 3.51 eV before any shift."]}, "run_times": {"this_property": ["Our DFT code, r²SCAN single point, 8 runs (14 atoms): from 10 s (60 k-points) to 21 s (210 k-points) on 4 vCPUs (Intel Xeon), summing to 2.4 min.", "Our DFT code, r²SCAN DFPT permittivity and Born charges with their ground state (14 atoms, 60 k-points, 240-point k-mesh for the field's response in a reduced basis): 2.4 min on 16 vCPUs (AMD EPYC).", "The learned potential PET-OMAD, relaxation, and quasi-harmonic phonons in supercells (14-atom unit cell): 1.9 min on 4 vCPUs (AMD EPYC).", "Our DFT code, r²SCAN single point with band energies, 7 runs (14 atoms, 60 k-points, bands at 86 k-points): 6 to 12 s each on 16 vCPUs, summing to 66 s.", "Our DFT code, r²SCAN single point with band energies, 2 runs (14 atoms, 60 k-points): 9 s (bands at 14 k-points) and 12 s (bands at 17 k-points) on 4 vCPUs (Intel Xeon).", "The learned potential PET-MAD, relaxation, and quasi-harmonic phonons in supercells (14-atom unit cell): 2.1 min on 4 vCPUs (Intel Xeon)."]}}